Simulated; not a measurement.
{"formula": "BaAg6In4", "space_group": "P-6", "property": "optical response and colour of a metal", "method": {"name": "r²SCAN", "program": "dft", "known_error": "In our tests on 21 metals, its reflectance near 633 nm missed the measured one by 4 percentage points in the median, but by 19 to 28 in copper, TiN and AuAl₂, and in an earlier test by 38 in VN."}, "notes": ["The spectrum is that of independent particles, without local fields or spin–orbit coupling. The free electrons' damping isn't calculated, but taken as 0.1 eV. The transitions between bands are smeared by 0.1 eV, and their lifetimes, which would smooth peaks and dips, are left out.", "A reflectance is a flat surface's at normal incidence, and the colour is that of its mirror reflection in daylight. They and ε are means over polarisations. The film is free-standing and has that mean ε, and the sunlight is AM1.5G. The sphere is far smaller than the wavelength, and a value for a range is a mean over photon energy. The dip is the lowest clear local minimum from 390 to 750 nm, and its place is only rough.", "r²SCAN puts the filled d bands of Ag too high, so any transitions from them begin too low, in a true metal by some tenths of an eV.", "The lowest plasmon is taken as the first energy at which ε₁ rises through zero with an ε₂ under 2, or under 5 if that zero is sharp. The strongest peak of energy loss can lie far higher. Over 8 eV ε₁ often grazes zero, so the plasmon can be many eV wide, and another zero could have counted. Its energy hasn't been tested against measurement."], "structure": {"cell": {"a": 7.812, "c": 4.727}, "sites": [["Ba", "1a", 0, 0, 0], ["Ag", "3j", 0.4972, 0.0937, 0], ["Ag", "3k", 0.1417, 0.4242, 0.5], ["In", "1c", "1/3", "2/3", 0], ["In", "3k", 0.4006, 0.2674, 0.5]], "relaxed_in": "r²SCAN", "starting_structure": "a calculated one from the Alexandria database"}, "values": {"unscreened_plasma_energy_of_free_electrons_eV": 5.08, "least_unscreened_plasma_energy_over_polarisations_eV": 4.73, "polarisation_of_plasmon_and_onset": "along c", "lowest_plasmon_eV": 8.94, "interband_onset_eV": null, "reflectance_percent": {"450 nm": 64, "550 nm": 59, "633 nm": 71, "650 nm": 73}, "permittivity_at_633_nm": {"ε1": -12, "ε2": 11}, "dip_in_reflectance": {"wavelength_nm": 540, "reflectance_percent": 59}, "interband_ε2": {"0.5 eV": 107, "0.75 eV": 61, "1 eV": 39, "1.25 eV": 28, "1.5 eV": 19, "2 eV": 10, "3 eV": 7.4, "5 eV": 3.5}, "plasmonic_quality_−ε1/ε2_at_633_nm": 1.1, "colour_CIELAB": {"L*": 83, "a*": 7, "b*": -1, "C*": 7}, "sunlight_absorbed_by_an_opaque_piece_percent": 26, "daylight_through_a_10_nm_film_percent": 33, "width_of_hyperbolic_range_eV": 0.0, "absorption_of_a_small_sphere_in_water_um2_per_um3": {"400 to 700 nm": 21, "700 to 1350 nm": 3.3}, "mean_interband_ε2_from_800_to_2500_nm": 46}, "ground_state": {"method": "r²SCAN", "program": "dft", "energy_above_hull_meV_per_atom": 45, "magnetic_order": "none"}, "notes_on_the_results": {"notes": ["The free electrons' plasma energy is 5.08 eV (4.7 across c and 5.7 along c). The plasmon is given for light polarised along c, where the crystal conducts best. With the transitions between bands, the lowest plasmon lies at 8.94 eV, where that polarisation's ε₁ rises through zero and ε₂, with the free electrons' part, is 1.4.", "For light polarised along c, the ε₂ of the transitions between bands is already over 1 at 0.3 eV, the lowest energy that is looked at, so no onset is given. A clear window, in which it stays under 1 just above the plasmon, is looked for only where the plasmon lies under 5 eV.", "At 633 nm, depending on the polarisation, it reflects 74% across c and 66% along c, a contrast of 8 points.", "The absorption of a small sphere of it in water has no strong, clear peak between 0.5 and 5 eV, but rises to 136 μm² per μm³ by 5 eV. The sphere's plasmon needs ε₁ near −3.5 and a small ε₂."]}, "run_times": {"this_property": ["r²SCAN single point with independent-particle optics (11 atoms, 324 k-points, 167 bands, k·p interpolation between the k-points): 2.3 min on 4 vCPUs (AMD EPYC)."]}}